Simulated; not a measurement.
{"formula": "Bi4Cu3V2O14", "space_group": "P-1", "property": "refractive index and optical absorption", "method": {"name": "r²SCAN by independent particles, moved to HSE06's gap, without excitons, local fields, phonons or spin–orbit coupling", "program": "dft", "known_error": "We have no test on magnets, and in our tests on 54 other crystals with direct gaps over 1.2 eV, it missed the refractive index measured below the gap by 3% on average."}, "notes": ["The onsets share the error of HSE06's gap. In our tests on nine magnetic oxides of copper, HSE06's gap was always wider than the measured one, by 1.4 eV on average.", "The remaining notes are on the crystal's structure and ground state.", "r²SCAN can choose the wrong magnetic order, or give one to a crystal that really has none."], "caution": "Some of these results are doubtful; see the notes after them.", "structure": {"cell": {"a": 5.307, "b": 7.96, "c": 8.068, "alpha": 74.55, "beta": 89.72, "gamma": 70.67}, "sites": [["Bi", "2i", 0.1118, 0.7945, 0.6987], ["Bi", "2i", 0.4333, 0.1543, 0.639], ["Cu", "1a", 0, 0, 0], ["Cu", "2i", 0.3605, 0.2225, 0.0202], ["V", "2i", 0.255, 0.5722, 0.2487], ["O", "2i", 0.0082, 0.3431, 0.9035], ["O", "2i", 0.194, 0.6847, 0.4058], ["O", "2i", 0.2201, 0.0463, 0.1661], ["O", "2i", 0.2474, 0.9989, 0.5045], ["O", "2i", 0.2922, 0.9251, 0.8581], ["O", "2i", 0.3374, 0.3346, 0.3334], ["O", "2i", 0.4715, 0.3904, 0.8456]], "relaxed_in": "r²SCAN", "starting_structure": "a measured one from the Crystallography Open Database"}, "values": {"refractive_index_at_long_wavelengths": 2.18, "electronic_permittivity": 4.76, "refractive_index_at_589_nm": 2.24, "refractive_index_at_589_nm_by_polarisation": {"at 21° from b": 2.16, "at 29° from c": 2.24, "at 18° from a": 2.32}, "birefringence_at_long_wavelengths": 0.131, "birefringence_at_589_nm": 0.153, "abbe_number": 26, "onset_of_direct_absorption_at_1_per_μm_eV": 3.63, "onset_above_band_gap_eV": 0.08, "onset_of_direct_absorption_at_10_per_μm_eV": 3.91, "direct_absorption_at_589_nm_per_μm": 0, "efficiency_of_an_ideal_solar_cell_0.5_μm_thick_by_direct_absorption_percent": 0.6}, "ground_state": {"method": "r²SCAN", "program": "dft", "energy_above_hull_meV_per_atom": 0, "magnetic_order": "antiferromagnetic"}, "notes_on_the_results": {"notes": ["Every transition is moved up by 2.17 eV, which makes the least direct gap 3.63 eV, as in HSE06. The band gap in HSE06 is 3.55 eV, and without phonons nothing is absorbed between the two.", "The transition across r²SCAN's least direct gap is forbidden or nearly so: its Kane energy 2|p|²/m is under 0.01 eV. The first transition at that point whose mean Kane energy is 1 eV or more lies 2.78 eV higher.", "Some polarisation reaches 1 per μm at 3.63 eV, and at 3.87 eV all of them do, a spread of 0.24 eV. The first polarisation lies at 36° from a and the last at 8° from b, 70° apart. In between, the strongest absorption falls back to 0.09 per μm, at 3.80 eV.", "Up to 11 eV, the mean ε₂, smoothed, has peaks of 1.4 at 4.0 eV and 7.7 at 8.5 eV.", "The shift exceeds the gap that it corrects, so the strength of the absorption near the edge is uncertain. Where that absorption is strong, the index is uncertain too, even at long wavelengths. In a magnet one shift for all transitions is crude, and those within an ion's own shell, which colour many such crystals, are missing. If p, d or f levels of Bi form a band edge, spin–orbit coupling mixes them, which can brighten a weak or forbidden transition, though not one that parity forbids, and can shrink the spread between polarisations.", "The remaining notes are on the crystal's structure and ground state.", "Without a U, the gap in r²SCAN of a compound with moments on an open d shell can be several times too narrow."]}, "run_times": {"this_property": ["HSE06 single point with band energies (46 atoms, 18 k-points, bands at 2 k-points, spin-polarised): 1.7 min on 32 vCPUs (AMD EPYC).", "r²SCAN single point with independent-particle optics, 2 runs (46 atoms, 64 k-points, spin-polarised): 2.0 min (1 k-point for the optics, 78 empty bands) and 76 min (154 empty bands) on 16 vCPUs (AMD EPYC).", "Together these used 22 vCPU-hours."]}}